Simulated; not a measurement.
{"formula": "Zn2MnTe3", "space_group": "P3m1", "property": "magnetocrystalline anisotropy and orbital moments", "method": {"name": "r²SCAN with spin–orbit coupling, in the projected form, by second variation", "program": "dft", "known_error": "On insulators with first-row d³ or high-spin d⁵ ions in our tests, it missed the measured anisotropy by up to 0.35 meV per magnetic atom. On eight of those in the DFT code, second variation missed by up to 0.13 meV, which was half of that crystal's measured value, and gave the wrong sign for one with a tiny anisotropy. r²SCAN has no unique form for spins that can tilt. On 60 random magnets with small cells, in the DFT code but with older PAW data and coarser k-meshes, the spin–orbit part in its multicollinear form, which we trust less, differed from the projected form's by a median of 21%, and had the other sign for 6. In the projected form, second variation came within 10% of self-consistent runs for 56 of the 58 of those that had both."}, "notes": ["These values belong to the calculated collinear order, which may well not be the real one, and another order would have others.", "The anisotropy is for 0 K, and includes the dipolar energy. We haven't tested the orbital moments against measurements.", "The remaining notes are on the crystal's structure and ground state.", "A non-collinear magnetic order, of which none was calculated, may be lower.", "Without a U, the gap in r²SCAN+rVV10 of a compound with moments on an open d shell can be several times too narrow.", "With spin–orbit coupling a gap in r²SCAN+rVV10 is usually too narrow, so it needn't be nearer the real one than the gap without.", "r²SCAN+rVV10 can choose the wrong magnetic order, or give one to a crystal that really has none."], "caution": "The crystal's structure or ground state is in some doubt; see the notes after the results.", "values": {"anisotropy_constant_MJ_per_m3": 0.083, "anisotropy_energy_meV_per_magnetic_atom": 0.091, "easy_axis": "[0.50 1 −0.79]", "hard_axis": "[0.50 1 0.15]", "direction_is_clear_of_the_known_error": false, "orbital_moments_μB": {"spins along [0.50 1 −0.79]": {"Mn": 0.03}, "spins along a": {"Mn": 0.026}}}, "structure": {"cell": {"a": 4.329, "c": 10.726}, "sites": [["Zn", "1a", 0, 0, 0], ["Zn", "1b", "1/3", "2/3", 0.3252], ["Mn", "1c", "2/3", "1/3", 0.6604], ["Te", "1a", 0, 0, 0.7537], ["Te", "1b", "1/3", "2/3", 0.0796], ["Te", "1c", "2/3", "1/3", 0.407]], "relaxed_in": "r²SCAN+rVV10", "starting_structure": "a guess, made by putting other elements into another crystal's structure, and relaxing or resizing it with learned potentials"}, "ground_state": {"method": "r²SCAN+rVV10", "program": "dft", "energy_above_hull_meV_per_atom": 18, "magnetic_order": "antiferromagnetic"}, "notes_on_the_results": {"notes": ["In the calculated order, spins are opposed in 2/3 of the Mn–Mn pairs at 4.33 Å. The real crystal's pattern can be another.", "Spin–orbit coupling is added to the collinear state by second variation. In r²SCAN the spin moments within atomic spheres are Mn ±4.31 μB. Without spin–orbit coupling, and on a rough k-mesh, the gap is about 1.8 eV.", "The easiest direction comes out as [0.50 1 −0.79]. Spins along a cost 0.091 meV per magnetic atom more, and along [0.50 1 0.15], the hardest, 0.232. The barrier between the first two is K = 0.083 MJ/m³. In our tests on insulators semilocal functionals have missed by as much as this K, so which direction is easiest is in some doubt. The order has less symmetry than the crystal, and this is for the domain whose spins are reversed by the shortest step along [110] and kept by that along a.", "In meV per magnetic atom, the energy along a less that along [0.50 1 −0.79] is made of +0.114 from spin–orbit coupling in second variation and −0.023 from the dipolar fields between the atoms (without a sample's shape). Half the change in each element's spin–orbit energy is Zn +0.005, Mn +0.057, Te +0.048. That splits what two elements cause together equally between them, and would add up to the first part if second order were exact.", "Orbital moments are means over a site's atoms, projected on orthogonalised (Löwdin) atomic orbitals, in second variation, and positive where parallel to the atom's spin.", "The dipolar part is summed over the spin density of the run without spin–orbit coupling. It leaves out each atom's field on itself, taking an atom to be all the points that lie nearest to it.", "In its projected form, r²SCAN sees the spin density only along the direction that is being tested, so a tilt of the spins away from that direction has no exchange field.", "The finest k-mesh has 240 points, with a smearing of 0.05 eV. The directions are compared by their free energies at that smearing. The PAW data and the cutoff, of 528 eV, are the defaults of the DFT code.", "The remaining notes are on the crystal's structure and ground state.", "In its magnetic order, a distortion strains the crystal by up to 0.3%, which is averaged out in the structure that is given."]}, "run_times": {"this_property": ["r²SCAN single point (12 atoms, 30 k-points, spin-polarised): 18 s on 4 vCPUs (Intel Xeon).", "NumPy and SciPy, dipolar sum over the spin density: 7 s on 4 vCPUs (Intel Xeon).", "r²SCAN single point with force-theorem magnetic anisotropy, continued from the converged state, 2 runs (12 atoms, 30 k-points, spin-polarised): 82 s and 4.0 min (240-point k-mesh for the non-self-consistent bands) on 4 vCPUs (Intel Xeon).", "Together these used 23 vCPU-minutes."]}}